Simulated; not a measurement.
{"formula": "NiTi3S6", "space_group": "P-31c", "property": "phonon spectrum", "method": {"name": "harmonic phonons by finite displacements in r²SCAN", "program": "The DFT code for the forces and phonopy 4.13 for the interpolation, with our own scripts for the force constants and sums", "known_error": "In our tests on crystals that r²SCAN makes magnetic metals, the highest optical frequency at Γ, without any longitudinal shift, was typically 4% from the measured one and at worst 19% (12 crystals), but it gave a stable ferromagnet (hcp Co) a large imaginary mode in two programs."}, "notes": ["The force constants are from frozen waves at 4 distinct wavevectors, on a superlattice that is at least 11 Å across.", "The electrons are smeared by 0.15 eV, which weakens any anomaly that comes from the Fermi surface.", "The sums over the modes are given whether or not the crystal survives to each temperature, and leave out anharmonicity, thermal expansion, the electrons' part and the spins' part.", "The forces are those of its calculated ferrimagnetic order at 0 K.", "The k-points can move a metal's low modes far: in our tests a denser mesh raised one by half in one metal, and made a large imaginary one real in another.", "The spectrum is that of this magnetic state, and weak moments that the real metal lacks could hide an instability.", "An instability that the Fermi surface causes between the calculated wavevectors could be missed, as could a weak one to a uniform strain.", "The Debye temperature is that of a Debye spectrum with the same mean frequency, and can lie far from the usual one, which rests on the sound waves.", "The dispersion's lines are in the reciprocal axes of the conventional cell, and run from Γ up to the wave that doubles the primitive cell. A point with * is interpolated, which is least sure for the lowest branches, and can make a real mode imaginary.", "The remaining notes are on the crystal's structure and ground state.", "Without a U, r²SCAN can turn an insulating sulfide or selenide with moments into a metal, as r²SCAN did GaV₄S₈ in our tests, though most such metals had no gap in HSE06 either.", "r²SCAN can give a metal moments that are too large, or that the real one lacks, and can choose the wrong order."], "structure": {"cell": {"a": 5.899, "c": 11.382}, "sites": [["Ni", "2c", "1/3", "2/3", 0.25], ["Ti", "2b", 0, 0, 0], ["Ti", "4f", "1/3", "2/3", 0.5069], ["S", "12i", 0.0063, 0.337, 0.1262]], "relaxed_in": "r²SCAN", "starting_structure": "a calculated one from the Materials Project"}, "values": {"has_imaginary_modes": false, "highest_frequency_cm-1": 404, "optical_frequencies_at_gamma_cm-1": [71, 71, 115, 115, 117, 133, 133, 141, 152, 156, 157, 163, 164, 185, 185, 185, 185, 190, 190, 195, 195, 237, 237, 240, 240, 248, 248, 249, 249, 272, 272, 280, 280, 282, 284, 284, 289, 289, 291, 292, 292, 305, 305, 310, 317, 317, 318, 326, 328, 334, 334, 334, 334, 334, 364, 387, 404], "frequencies_at_zone_boundary_cm-1": {"A": [46, 46, 46, 46, 76, 76, 126, 126, 126, 126, 150, 150, 156, 156, 164, 164, 186, 186, 186, 186, 191, 191, 191, 191, 239, 239, 239, 239, 248, 248, 248, 248, 278, 278, 278, 278, 282, 282, 284, 284, 284, 284, 289, 289, 315, 315, 315, 315, 315, 315, 326, 326, 333, 333, 333, 333, 347, 347, 398, 398], "M": [95, 101, 106, 108, 109, 113, 116, 125, 126, 126, 136, 137, 141, 143, 147, 156, 158, 160, 164, 165, 171, 173, 199, 210, 230, 233, 234, 235, 249, 255, 256, 259, 259, 261, 264, 267, 275, 280, 288, 291, 293, 297, 300, 301, 303, 307, 310, 313, 326, 327, 327, 329, 335, 337, 348, 348, 351, 360, 365, 365], "L": [100, 100, 102, 102, 117, 117, 121, 121, 126, 126, 131, 131, 143, 143, 154, 154, 159, 159, 162, 162, 173, 173, 204, 204, 231, 231, 234, 234, 253, 253, 258, 258, 260, 260, 265, 265, 277, 277, 288, 288, 296, 296, 301, 301, 305, 305, 313, 313, 324, 324, 327, 327, 341, 341, 347, 347, 352, 352, 366, 366]}, "dispersion_cm-1": {"(ζ, 0, 0)": {"ζ = 0": [0, 0, 0, 71, 71, 115, 115, 117, 133, 133, 141, 152, 156, 157, 163, 164, 185, 185, 185, 185, 190, 190, 195, 195, 237, 237, 240, 240, 248, 248, 249, 249, 272, 272, 280, 280, 281, 284, 285, 289, 289, 291, 292, 292, 305, 305, 311, 317, 317, 318, 326, 328, 334, 334, 334, 334, 334, 364, 387, 404], "ζ = 1/4*": [51, 65, 86, 91, 99, 100, 116, 130, 131, 131, 145, 147, 148, 149, 153, 154, 159, 161, 164, 167, 195, 197, 200, 203, 233, 234, 246, 247, 251, 253, 259, 260, 263, 268, 268, 272, 273, 275, 277, 284, 291, 292, 295, 302, 303, 305, 307, 319, 320, 324, 327, 327, 334, 335, 340, 345, 345, 366, 371, 389], "ζ = 1/2": [95, 101, 106, 108, 109, 113, 116, 125, 126, 126, 136, 137, 141, 143, 147, 156, 158, 160, 164, 165, 171, 173, 199, 210, 230, 233, 234, 235, 249, 255, 256, 259, 259, 261, 264, 267, 275, 280, 288, 291, 293, 297, 300, 301, 303, 307, 310, 313, 326, 327, 327, 329, 335, 337, 348, 348, 351, 360, 365, 365]}, "(ζ, ζ, 0)": {"ζ = 0": [0, 0, 0, 71, 71, 115, 115, 117, 133, 133, 141, 152, 156, 157, 163, 164, 185, 185, 185, 185, 190, 190, 195, 195, 237, 237, 240, 240, 248, 248, 249, 249, 272, 272, 280, 280, 281, 284, 285, 289, 289, 291, 292, 292, 305, 305, 311, 317, 317, 318, 326, 328, 334, 334, 334, 334, 334, 364, 387, 404], "ζ = 1/3*": [102, 109, 109, 119, 119, 121, 124, 130, 131, 131, 134, 134, 143, 143, 143, 146, 146, 153, 170, 179, 179, 181, 184, 184, 230, 234, 237, 237, 240, 240, 254, 254, 256, 259, 263, 263, 289, 289, 295, 295, 296, 297, 301, 301, 307, 307, 312, 314, 314, 324, 324, 325, 330, 330, 348, 354, 354, 359, 368, 368], "ζ = 1/2": [95, 101, 106, 108, 109, 113, 116, 125, 126, 126, 136, 137, 141, 143, 147, 156, 158, 160, 164, 165, 171, 173, 199, 210, 230, 233, 234, 235, 249, 255, 256, 259, 259, 261, 264, 267, 275, 280, 288, 291, 293, 297, 300, 301, 303, 307, 310, 313, 326, 327, 327, 329, 335, 337, 348, 348, 351, 360, 365, 365]}, "(0, 0, ζ)": {"ζ = 0": [0, 0, 0, 71, 71, 115, 115, 117, 133, 133, 141, 152, 156, 157, 163, 164, 185, 185, 185, 185, 190, 190, 195, 195, 237, 237, 240, 240, 248, 248, 249, 249, 272, 272, 280, 280, 281, 284, 285, 289, 289, 291, 292, 292, 305, 305, 311, 317, 317, 318, 326, 328, 334, 334, 334, 334, 334, 364, 387, 404], "ζ = 1/4*": [24, 24, 40, 64, 64, 104, 119, 119, 131, 131, 145, 151, 156, 156, 163, 164, 185, 185, 186, 186, 190, 190, 194, 194, 237, 237, 240, 240, 248, 248, 249, 249, 273, 273, 281, 281, 281, 282, 286, 286, 287, 289, 289, 290, 309, 309, 312, 317, 317, 317, 326, 327, 333, 333, 334, 334, 338, 358, 392, 402], "ζ = 1/2": [46, 46, 46, 46, 76, 76, 126, 126, 126, 126, 150, 150, 156, 156, 164, 164, 186, 186, 186, 186, 191, 191, 191, 191, 239, 239, 239, 239, 248, 248, 248, 248, 278, 278, 278, 278, 282, 282, 284, 284, 284, 284, 289, 289, 315, 315, 315, 315, 315, 315, 326, 326, 333, 333, 333, 333, 347, 347, 398, 398]}}, "density_of_states": {"bin_width_cm-1": 25, "percent_of_modes": [0, 0, 1, 4, 7, 12, 9, 5, 1, 8, 13, 10, 13, 10, 5, 1, 0]}, "mean_frequency_cm-1": 234, "mean_frequency_by_element_cm-1": {"Ni": 133, "Ti": 199, "S": 269}, "debye_temperature_of_the_mean_frequency_K": 449, "widest_gap_cm-1": 19, "branch_groups": [{"branches": 24, "range_cm-1": [0, 210], "kinetic_energy_percent": {"Ti": 51, "S": 25, "Ni": 24}}, {"branches": 36, "range_cm-1": [229, 404], "kinetic_energy_percent": {"S": 83, "Ti": 16}}], "zero_point_energy_meV_per_atom": 43.6, "vibrational_free_energy_meV_per_atom": {"50 K": 43, "100 K": 42, "200 K": 29, "298 K": 8, "600 K": -100, "1000 K": -302}, "vibrational_entropy_J_per_K_mol_atoms": {"50 K": 1.3, "100 K": 6.2, "200 K": 17.0, "298 K": 25.4, "600 K": 41.8, "1000 K": 54.3}, "isochoric_heat_capacity_J_per_K_mol_atoms": {"50 K": 3.5, "100 K": 11.2, "200 K": 19.5, "298 K": 22.2, "600 K": 24.2, "1000 K": 24.7}, "isochoric_specific_heat_at_298_K_J_per_g_K": 0.563, "mean_on_site_force_constant_N_per_m": {"Ni": 66, "Ti": 131, "S": 146}, "rms_displacement_along_one_axis_at_298_K_Å": {"Ni": 0.094, "Ti": 0.085, "S": 0.077}, "rms_displacement_along_one_axis_at_0_K_Å": {"Ni": 0.048, "Ti": 0.046, "S": 0.047}, "rms_displacement_by_axis_at_298_K_Å": {"Ni": {"c": 0.088, "perpendicular to c": 0.097}, "Ti": {"c": 0.084, "perpendicular to c": 0.086}, "S": {"c": 0.077, "perpendicular to c": 0.076}}}, "ground_state": {"method": "r²SCAN", "program": "dft", "energy_above_hull_meV_per_atom": 0, "magnetic_order": "ferrimagnetic"}, "notes_on_the_results": {"notes": ["The zone's boundary is listed only where a wave doubles the cell. The softest mode there has 48% of its kinetic energy on S, 40% on Ti and 12% on Ni, and moves the atoms mostly perpendicular to c."]}, "run_times": {"this_property": ["r²SCAN single point, 50 runs (spin-polarised): from 30 s (20 atoms, 384 k-points) to 18 min (40 atoms, 192 k-points) on 16 vCPUs, summing to 5.5 h.", "phonopy, phonon spectrum and thermal properties from given force constants (20 atoms): 2 s on 4 vCPUs (Intel Xeon).", "phonopy, phonon density of states from given force constants (20 atoms): 2 s on 4 vCPUs (Intel Xeon).", "phonopy, phonon dispersion from given force constants (20 atoms): 2 s on 4 vCPUs (Intel Xeon).", "Together these used 88 vCPU-hours."]}}